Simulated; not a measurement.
{"formula": "AsI3", "space_group": "R-3", "property": "phonon spectrum", "method": {"name": "harmonic phonons by finite displacements in r²SCAN+rVV10", "program": "The DFT code for the forces and phonopy 4.13 for the interpolation, with our own scripts for the force constants and sums", "known_error": "In our tests of r²SCAN on insulators without moments, the highest optical frequency at Γ, without any longitudinal shift, was typically 1.3% from the measured one (91 crystals) and the entropy at 298 K 1.2% (62), with nine in ten within about 6 and 4%, but one soft polar mode was 30% too low."}, "notes": ["The force constants are from frozen waves at 4 distinct wavevectors, on a superlattice that is at least 14 Å across.", "The LO–TO splitting is from Born charges and ε∞ found by perturbation theory with r²SCAN.", "The optical frequencies at Γ are without the shift of the longitudinal modes.", "The sums over the modes are given whether or not the crystal survives to each temperature, and leave out anharmonicity and thermal expansion.", "The low modes, which move whole molecules or free atoms against one another, weren't tested against measurement.", "An instability between the calculated wavevectors could be missed, as could a weak one to a uniform strain.", "The Debye temperature is that of a Debye spectrum with the same mean frequency, and can lie far from the usual one, which rests on the sound waves.", "The dispersion's lines are in the reciprocal axes of the conventional cell, and run from Γ up to the wave that doubles the primitive cell. A point with * is interpolated, which is least sure for the lowest branches, and can make a real mode imaginary. At ζ = 0 the longitudinal modes have their shift for that direction.", "Wavevectors q are in the reciprocal axes of the conventional cell.", "The values leave out spin–orbit coupling.", "The remaining notes are on the crystal's structure and ground state.", "In a crystal of molecules, the gap in r²SCAN+rVV10 was typically 35 to 45% narrower than by G₀W₀ in our tests.", "With spin–orbit coupling a gap in r²SCAN+rVV10 is usually too narrow, so it needn't be nearer the real one than the gap without."], "values": {"has_imaginary_modes": false, "highest_frequency_cm-1": 215, "optical_frequencies_at_gamma_cm-1": [40, 42, 42, 48, 56, 60, 60, 80, 80, 80, 83, 83, 84, 84, 107, 142, 148, 148, 177, 177, 203], "highest_longitudinal_frequency_at_gamma_cm-1": 215, "frequencies_at_zone_boundary_cm-1": {"q = (0, 0, 3/2)": [20, 20, 27, 36, 41, 41, 46, 52, 61, 61, 74, 74, 81, 82, 82, 86, 86, 108, 141, 148, 148, 175, 175, 215], "q = (0, 1/2, 1)": [26, 32, 34, 45, 47, 52, 52, 56, 57, 64, 65, 71, 73, 77, 83, 88, 98, 101, 133, 151, 163, 179, 196, 197], "q = (1/2, 0, 1/2)": [27, 32, 32, 44, 45, 49, 51, 53, 59, 64, 67, 69, 77, 81, 83, 88, 95, 101, 133, 148, 172, 183, 194, 196]}, "dispersion_cm-1": {"(ζ, 0, 0)": {"ζ = 0": [0, 0, 0, 40, 42, 42, 47, 56, 60, 63, 80, 80, 80, 83, 84, 84, 92, 107, 142, 149, 177, 177, 195, 203], "ζ = 3/8*": [23, 24, 38, 44, 45, 46, 50, 54, 56, 64, 68, 73, 77, 81, 82, 88, 96, 103, 134, 150, 170, 182, 196, 198], "ζ = 3/4*": [21, 30, 37, 42, 43, 45, 48, 51, 59, 62, 72, 72, 76, 78, 82, 88, 93, 107, 134, 151, 163, 180, 184, 204], "ζ = 9/8*": [18, 23, 26, 39, 42, 42, 47, 52, 60, 62, 75, 76, 78, 80, 81, 87, 89, 108, 138, 149, 154, 176, 178, 212], "ζ = 3/2": [26, 32, 34, 45, 47, 52, 52, 56, 57, 64, 65, 71, 73, 77, 83, 88, 98, 101, 133, 151, 163, 179, 196, 197]}, "(ζ, ζ, 0)": {"ζ = 0": [0, 0, 0, 40, 42, 42, 47, 56, 60, 63, 80, 80, 80, 83, 84, 84, 92, 107, 142, 149, 177, 177, 195, 203], "ζ = 1/6*": [19, 20, 34, 43, 45, 46, 49, 54, 56, 63, 68, 76, 79, 81, 82, 88, 94, 106, 136, 154, 164, 184, 195, 201], "ζ = 1/4*": [28, 30, 38, 42, 45, 47, 51, 53, 59, 63, 67, 74, 78, 78, 80, 88, 96, 103, 138, 154, 156, 187, 190, 202], "ζ = 1/3*": [31, 35, 39, 42, 45, 45, 52, 53, 60, 65, 68, 74, 75, 76, 79, 87, 98, 100, 142, 151, 152, 185, 191, 202], "ζ = 1/2": [26, 32, 34, 45, 47, 52, 52, 56, 57, 64, 65, 71, 73, 77, 83, 88, 98, 101, 133, 151, 163, 179, 196, 197]}, "(0, 0, ζ)": {"ζ = 0": [0, 0, 0, 40, 42, 42, 48, 56, 60, 60, 80, 80, 80, 83, 83, 84, 84, 108, 142, 149, 149, 177, 177, 215], "ζ = 3/8*": [7, 7, 8, 40, 42, 42, 48, 55, 60, 60, 79, 79, 80, 81, 81, 85, 85, 108, 141, 148, 148, 177, 177, 215], "ζ = 3/4*": [14, 14, 17, 39, 42, 42, 47, 54, 61, 61, 77, 77, 80, 81, 81, 86, 86, 108, 141, 148, 148, 176, 176, 215], "ζ = 9/8*": [18, 18, 24, 38, 41, 41, 46, 52, 61, 61, 75, 75, 81, 82, 82, 86, 86, 108, 141, 148, 148, 175, 175, 215], "ζ = 3/2": [20, 20, 27, 36, 41, 41, 46, 52, 61, 61, 74, 74, 81, 82, 82, 86, 86, 108, 141, 148, 148, 175, 175, 215]}}, "density_of_states": {"bin_width_cm-1": 20, "percent_of_modes": [2, 11, 24, 21, 13, 4, 4, 6, 4, 8, 3]}, "mean_frequency_cm-1": 89, "mean_frequency_by_element_cm-1": {"As": 131, "I": 75}, "debye_temperature_of_the_mean_frequency_K": 170, "widest_gap_cm-1": 24, "branch_groups": [{"branches": 18, "range_cm-1": [0, 108], "kinetic_energy_percent": {"I": 87, "As": 13}}, {"branches": 6, "range_cm-1": [132, 215], "kinetic_energy_percent": {"As": 61, "I": 39}}], "zero_point_energy_meV_per_atom": 16.5, "vibrational_free_energy_meV_per_atom": {"50 K": 14, "100 K": 4, "200 K": -31, "298 K": -78, "600 K": -266, "1000 K": -576}, "vibrational_entropy_J_per_K_mol_atoms": {"50 K": 12.3, "100 K": 25.2, "200 K": 41.0, "298 K": 50.7, "600 K": 67.9, "1000 K": 80.6}, "isochoric_heat_capacity_J_per_K_mol_atoms": {"50 K": 15.5, "100 K": 21.3, "200 K": 23.9, "298 K": 24.4, "600 K": 24.8, "1000 K": 24.9}, "isochoric_specific_heat_at_298_K_J_per_g_K": 0.215, "mean_on_site_force_constant_N_per_m": {"As": 92, "I": 54}, "rms_displacement_along_one_axis_at_298_K_Å": {"As": 0.159, "I": 0.162}, "rms_displacement_along_one_axis_at_0_K_Å": {"As": 0.051, "I": 0.049}, "rms_displacement_by_axis_at_298_K_Å": {"As": {"c": 0.177, "perpendicular to c": 0.149}, "I": {"c": 0.171, "perpendicular to c": 0.158}}}, "measured": ["The measured heat capacity is 26.45 J/(K·mol of atoms), at 298 K (quoted by the CRC Handbook of Chemistry and Physics, 2000).", "The measured standard entropy is 53.27 J/(K·mol of atoms), at 298 K (quoted by the CRC Handbook of Chemistry and Physics, 2000).", "A measured heat capacity is at constant pressure, and so tends to lie above one at constant volume. It also includes any share of the spins and of the conduction electrons.", "A measured entropy includes any share of the spins and of the conduction electrons, and what expansion adds, which a value at a fixed volume leaves out.", "Measured: heat capacity 105.8 J/(mol K) (single crystal, 298 K).", "Measured: heat capacity 105.8 J/(mol K) (298.15 K, evaluated compilation).", "Measured: highest zone-centre phonon 216 cm⁻¹ (solid-state vibrational spectra).", "Measured: standard entropy 213 J/(mol K), or 53.2 J/(K·mol of atoms) (298 K).", "Measured: standard entropy 213 J/(mol K) (298 K)."], "structure": {"cell": {"a": 7.156, "c": 20.42}, "sites": [["As", "6c", 0, 0, 0.1825], ["I", "18f", 0.0055, 0.325, 0.7495]], "relaxed_in": "r²SCAN+rVV10", "starting_structure": "a measured one from the Crystallography Open Database"}, "ground_state": {"method": "r²SCAN+rVV10", "program": "dft", "energy_above_hull_meV_per_atom": 0, "magnetic_order": "none"}, "notes_on_the_results": {"notes": ["The zone's boundary is listed only where a wave doubles the cell. The softest mode there has 79% of its kinetic energy on I and 21% on As, and moves the atoms mostly perpendicular to c. As moves furthest.", "The remaining notes are on the crystal's structure and ground state.", "Its volume ends 6% smaller than in the measured structure from which it began. The calculation leaves out thermal and zero-point expansion."]}, "run_times": {"this_property": ["r²SCAN+rVV10 single point (8 atoms, 128 k-points): 39 s on 4 vCPUs (Intel Xeon).", "r²SCAN+rVV10 single point, 39 runs: from 9 s (8 atoms, 128 k-points) to 59 s (16 atoms, 64 k-points) on 16 vCPUs, summing to 20 min.", "r²SCAN DFPT permittivity and Born charges with their ground state (8 atoms, 4×4×4 k-mesh, further k-points of its own for the field's response): 13 s on 16 vCPUs (AMD EPYC).", "phonopy, phonon spectrum and thermal properties from given force constants (8 atoms): 2 s on 4 vCPUs (AMD EPYC).", "phonopy, phonon density of states from given force constants (8 atoms): 2 s on 4 vCPUs (AMD EPYC).", "phonopy, phonon dispersion from given force constants (8 atoms): 2 s on 4 vCPUs (AMD EPYC).", "Together these used 5.3 vCPU-hours."]}}